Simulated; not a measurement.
{"formula": "Ba5Pt2O9", "space_group": "P321", "property": "point defect", "of": {"defect": "Pt on Ba's site", "site": ["Ba", "2d", "1/3", "2/3", 0.2466]}, "method": {"name": "r²SCAN supercell at one k-point, searched from several starting structures in PBEsol, corrected for its size, and set against HSE06's band edges", "program": "VASP 6.6.1, with our DFT code for the band edges and the permittivity, and pydefect 0.10.1 for the correction"}, "notes": ["The band edges are HSE06's, by our DFT code, 3.7 eV apart. Aligned by the mean electrostatic potential, HSE06's valence-band top lies 0.85 eV below r²SCAN's, and its conduction-band bottom 0.47 eV above r²SCAN's, whose gap is 2.35 eV with the supercell's settings. These values leave out spin–orbit coupling, which narrows the ground state's gap by 0.12 eV. Unless it is said below, a deep level stays put while those edges move, so its depth changes by that edge's shift.", "Each charge's spin was chosen at a k-point that splits degenerate levels, and in PBEsol unless another came close there, so a higher one may be the true one. Only the nearest neighbours are listed, so longer bonds may be left out.", "The remaining notes are on the crystal's structure and ground state.", "In our tests on compounds of Rh, Ir, Pd, Pt or Au with oxygen or a halogen, the gap in r²SCAN was typically 30 to 50% narrower than HSE06's, which may itself be too wide.", "With spin–orbit coupling a gap in r²SCAN is usually too narrow, so it needn't be nearer the real one than the gap without."], "caution": "Some of these results are doubtful; see the notes after them.", "structure": {"cell": {"a": 10.188, "c": 8.926}, "sites": [["Ba", "1a", 0, 0, 0], ["Ba", "2d", "1/3", "2/3", 0.2466], ["Ba", "3e", 0.6339, 0, 0], ["Ba", "3f", 0.6697, 0, 0.5], ["Ba", "6g", 0.0313, 0.3347, 0.7361], ["Pt", "2c", 0, 0, 0.3458], ["Pt", "2d", "1/3", "2/3", 0.5912], ["Pt", "2d", "1/3", "2/3", 0.9001], ["O", "3f", 0.1484, 0, 0.5], ["O", "6g", 0.0069, 0.8329, 0.2215], ["O", "6g", 0.1718, 0.6497, 0.7458], ["O", "6g", 0.1754, 0.4897, 0.0251], ["O", "6g", 0.1764, 0.4938, 0.4664]], "relaxed_in": "r²SCAN", "starting_structure": "a calculated one from the Materials Project"}, "values": {"stable_charges": null, "transition_levels": null, "formation_energy_with_fermi_level_at_valence_band_top_eV": null, "formation_energy_with_fermi_level_in_mid_gap_eV": null}, "ground_state": {"method": "r²SCAN", "program": "our DFT code", "energy_above_hull_meV_per_atom": 0, "magnetic_order": "none"}, "notes_on_the_results": {"notes": ["Charges from +4 to −2 were calculated, in a supercell of 96 atoms whose images lie 10.2 Å apart. There, at one mean-value k-point, away from Γ, VASP relaxed 26 defect structures with PBEsol, and then, with r²SCAN, the best at each charge that the defect held. A relaxation stops, often at its first step in the second functional, once it is predicted to gain under 4 meV more in the first or 8 meV in the second, and that gain is counted. One that runs out of steps may have up to 50 meV left. The size correction (after Kumagai and Oba) uses a static permittivity of 16.1 to 19.2 by axis. Of three sites it is on the one that is lowest at a charge of +2, by 1.03 and 4.09 eV in PBEsol. Its other charges were started only there, and on another site its levels may differ. Of the five sites that Ba has, only three were calculated.", "The defect's levels aren't settled, since at a charge of −2 a run didn't finish or didn't settle.", "The study goes on without counting those runs of the defect, so none of the numbers below is settled. As the Fermi level rises through the gap, the defect's charge goes from +2 to +1, then 0, then −1, then −2. (+2/+1) lies 0.25 eV above the valence-band top and 3.42 eV below the conduction-band bottom. (+1/0) lies 0.99 eV above the valence-band top and 2.69 eV below the conduction-band bottom. (0/−1) lies 2.65 eV above the valence-band top and 1.03 eV below the conduction-band bottom. (−1/−2) lies 2.75 eV above the valence-band top and 0.92 eV below the conduction-band bottom.", "At a charge of +2, it has 6 O at 2.12 Å and 2 Pt at 2.92 Å, where Ba had 6 O at 2.59 to 2.62 Å and 2 Pt at 3.08 Å. At a charge of +1, with one unpaired electron and 30% of the atoms' spin on one Pt, it has 4 O at 2.03 Å and 2 Pt at 3.04 Å, where Ba had 6 O at 2.59 to 2.62 Å and 2 Pt at 3.08 Å (of which 2 O are now 3.08 to 3.14 Å away), and lies 0.6 Å off the site. At a charge of 0, it has 4 O at 2.06 Å and 2 Pt at 3.06 Å, where Ba had 6 O at 2.59 to 2.62 Å and 2 Pt at 3.08 Å (of which 2 O are now 3.16 to 3.22 Å away), and lies 0.6 Å off the site. At a charge of −1, with one unpaired electron and 57% of the atoms' spin on one Pt, it has 4 O at 2.03 to 2.08 Å and 2 Pt at 3.03 to 3.15 Å, where Ba had 6 O at 2.59 to 2.62 Å and 2 Pt at 3.08 Å (of which 2 O are now 3.16 to 3.31 Å away), and lies 0.7 Å off the site. At a charge of −2, it has 4 O at 2.02 to 2.11 Å and 2 Pt at 3.02 to 3.24 Å, where Ba had 6 O at 2.59 to 2.62 Å and 2 Pt at 3.08 Å (of which 2 O are now 3.16 to 3.38 Å away), and lies 0.8 Å off the site, and 2 O atoms have moved 0.7 to 0.8 Å off their sites.", "Formation energy, not settled: −0.37 eV with the Fermi level in mid-gap (−1.61 eV at the valence-band top and −2.32 eV at the conduction-band bottom), under the conditions of growth that favour the defect most, with chemical potentials, counted from the elements at 0 K, of −0.17 eV for Pt and −4.22 eV for Ba, in equilibrium with solid Ba₄Pt₃O₉ from the Materials Project. Under the conditions that favour it least, it costs 0.40 eV more. Where the energy is below zero, the defect would form until it had moved the Fermi level.", "At a charge of −1 the defect can capture a hole from the valence-band top, which frees 2.65 eV. Its luminescence isn't settled, since its levels aren't, so these numbers are only for information. The atoms then move, by 4.7 amu^½ Å in mass-weighted distance, and give 1.25 eV to phonons, so the emission peaks at 1.39 eV. Of that relaxation, 0.18 eV is the correction for the cell's size, mostly for the ions' polarisation beyond it. The motion and its forces are only those within the cell. By the forces that set off that motion, the phonons' mean energy is 37 meV, and so the Huang–Rhys factor is 34. That makes the band 0.51 eV wide at half its height in the cold, and 0.65 eV at 300 K. The two states' parabolas cross 0.39 eV up, which is the classical barrier to capture without light. Any error in HSE06's gap passes into these energies.", "At a charge of −2 at least one starting structure didn't settle, or rearranged the whole cell, and is left out. Where Pt has a partly filled d or f shell, its levels are less sure, since r²SCAN misplaces such a shell. That near the valence-band top, and at so high a charge, (+2/+1) may not lie in the gap at all, given the error of the correction for the cell's size.", "The remaining notes are on the crystal's structure and ground state.", "The ground state's band edges weren't searched for again with spin–orbit coupling, so its gap with that may be too wide."], "on_the_method": {"known_error": "This sort of defect wasn't checked systematically, but donors' levels deeper than 0.1 eV were 0.4 eV from measured ones on average, and anion vacancies' 0.6 eV; formation energies were 0.5 eV off for Schottky and Frenkel pairs, nearly all in halides, and a like calculation of neutral oxygen vacancies was 0.8 eV off."}}, "run_times": {"this_property": ["Our DFT code, r²SCAN single point (48 atoms, 18 k-points): 55 s on 4 vCPUs (AMD EPYC).", "Our DFT code, HSE06 single point with band energies (48 atoms, 18 k-points, bands at 1 k-point): 6.2 min on 32 vCPUs (AMD EPYC).", "Our DFT code, r²SCAN single point with band energies (48 atoms, 36 k-points, bands at 4 k-points): 20 s on 16 vCPUs (AMD EPYC).", "Our DFT code, r²SCAN DFPT Γ-point phonons, permittivity and Born charges with their ground state (48 atoms, 3×3×3 k-mesh, further k-points of its own for the field's response): 7.3 min on 16 vCPUs (AMD EPYC).", "pydefect, finite-size charge corrections, 25 runs: 2 to 4 s each on 4 vCPUs (AMD EPYC), summing to 69 s.", "Its runs, timed or not, include those on the perfect crystal, and any on an element, but not those behind its hull of competing phases."]}}